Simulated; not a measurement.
{"formula": "Na2O2", "space_group": "P-62m", "property": "relaxed structure and ground state", "method": {"name": "optB86b-vdW", "program": "VASP 6.6.1", "in_general": "The crystal is relaxed with density functional theory in VASP, a plane-wave PAW code, using optB86b-vdW, a nonlocal van der Waals functional, with spin. DFT starts from a learned potential's guess (PET-MAD or PET-OMat) where that lies near the starting structure, and from the starting structure too where the guess goes far. A few collinear magnetic orders are tried wherever a moment survives, and the relaxation keeps the starting symmetry unless such an order lowers it. All this is at 0 K, for perfectly ordered crystals, without zero-point energy, spin–orbit coupling or a Hubbard U. VASP gives the energies, forces and stresses, and our own optimiser moves the atoms and the cell, with the stress corrected for the finite cutoff."}, "notes": ["Its formula, as written here, counts as 2 formula units."], "values": {"volume_Å3_per_atom": 12.42, "density_g_per_cm3": 2.61, "formation_energy_eV_per_atom": -1.209, "band_gap_eV": 1.87, "least_direct_gap_eV": 2.3, "magnetic_order": "none"}, "structure": {"cell": {"a": 6.209, "c": 4.464}, "sites": [["Na", "3f", 0.2996, 0, 0], ["Na", "3g", 0.6337, 0, 0.5], ["O", "2e", 0, 0, 0.3282], ["O", "4h", "1/3", "2/3", 0.1739]], "relaxed_in": "optB86b-vdW", "starting_structure": "a measured one from the Crystallography Open Database", "before_relaxation": {"space_group": "P-62m", "cell": {"a": 6.22, "c": 4.47}, "sites": [["Na", "3f", 0.276, 0, 0], ["Na", "3g", 0.634, 0, 0.5], ["O", "2e", 0, 0, 0.333], ["O", "4h", "1/3", "2/3", 0.167]]}}, "measured": ["Measured at an unlisted temperature: a = 6.220 Å and c = 4.470 Å (Tallman et al., Journal of the American Chemical Society 79, 2979, 1957; COD 4124685). The relaxed volume is 0.5% smaller. In the measured cell, the relaxed fractional coordinates put every atom within 0.15 Å of its measured place. One O atom's nearest O in the measured crystal lies at 1.49 Å, and in the relaxed one those two lie 1.55 Å apart. Either the calculation or the measurement may be at fault, since published coordinates are often much less sure than the cell."], "notes_on_the_results": {"notes": ["Relaxed Na₂O₂ (its formula unit is taken as NaO): space group P-62m, 12 atoms in the primitive cell, 12.42 Å³ per atom, 2.61 g/cm³", "Neighbours: Na1 has 6 O (4 at 2.32 and 2 at 2.37 Å). Na2 has 6 O (2 at 2.40 and 4 at 2.45 Å). O1 has 1 O at 1.53 Å and 6 Na (3 at 2.37 and 3 at 2.40 Å). O2 has 1 O at 1.55 Å and 6 Na (3 at 2.32 and 3 at 2.45 Å). The shortest Na–Na distance is 3.05 Å.", "DFT ends in this structure both from the starting structure and from a learned potential's guess.", "Formation energy: −1.209 eV per atom, from bcc Na (space group Im-3m) and O₂ molecules.", "Magnetism: no moments survive from a start with parallel spins.", "Band gap (optB86b-vdW): 1.87 eV, indirect, from Γ to A. The least direct gap is 2.30 eV, at A."]}, "run_times": {"this_calculation": ["VASP, optB86b-vdW single point, 3 runs (12 atoms): from 29 s (36 k-points, spin-polarised, light settings) to 49 s (175 k-points) on 16 vCPUs (AMD EPYC), summing to 1.9 min.", "The learned potential PET-OMat, finite-difference Hessian to precondition DFT's relaxation, 2 runs (12 atoms): 9 to 14 s each on 4 vCPUs (Intel Xeon).", "VASP, optB86b-vdW relaxation, 2 runs (12 atoms, 36 k-points): 46 s (3 steps) and 62 s (4 steps) on 16 vCPUs (AMD EPYC).", "VASP, optB86b-vdW single point with band energies (12 atoms, 80 k-points, bands at 89 k-points): 54 s on 16 vCPUs (AMD EPYC).", "Together these used 76 vCPU-minutes."]}}